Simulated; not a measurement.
{"formula": "HfZrO4", "space_group": "P-4m2", "property": "surface energy and band edges", "of": {"face": "(1 0 2)", "terminations": ["half a plane of O, with half a plane of O at 0.62 Å and Zr at 0.84 Å beneath it as cut", "half a plane of O, with half a plane of O at 0.59 Å and Hf at 0.82 Å beneath it as cut"]}, "method": {"name": "r²SCAN on a slab, with HSE06 for the band edges that are marked so", "program": "dft", "known_error": "In our tests on ten faces, ionisation energies were on average 0.4 eV off in HSE06 and 0.8 in r²SCAN, and up to 1.1 and 1.7 too low (MgO), and seven faces' affinities 0.3 and 0.4 eV off on average, and up to 0.9 and 1.2; the surface energy is untested."}, "notes": ["The band edges are the crystal's own, and leave out the face's states in the gap, which either side may hold.", "The cut isn't flat, but goes round some atoms.", "The cut breaks 12.6 Hf–O (2.06 to 2.39 Å) and 12.6 Zr–O (2.07 to 2.40 Å) bonds per nm², for the two new faces together.", "The slab's two sides differ, so its energy and stress are their means, and any pair of numbers is in the order of the terminations.", "The slab is bare and stoichiometric. A learned potential (PET-OMat) chose its cut and starting positions, from which r²SCAN relaxed it, with its middle held. A reconstruction may have been missed.", "The values leave out spin–orbit coupling.", "The remaining notes are on the crystal's structure and ground state.", "The gap in r²SCAN is typically 20 to 30% too narrow, by our tests."], "structure": {"cell": {"a": 3.589, "c": 5.215}, "sites": [["Hf", "1a", 0, 0, 0], ["Zr", "1c", 0.5, 0.5, 0.5], ["O", "2g", 0, 0.5, 0.1951], ["O", "2g", 0, 0.5, 0.6979]], "relaxed_in": "r²SCAN", "starting_structure": "an ordered model of a disordered alloy, made by putting other elements into a structure from the Materials Project or the Crystallography Open Database and relaxing it with the learned potential PET-OMat", "slab": {"atoms": 48, "thickness_A": 16.9, "surface_cell": {"a": 3.59, "b": 8.87, "gamma": 90.0}}}, "values": {"mean_surface_energy_J_per_m2": 1.26, "ionisation_energy_eV": [8.26, 8.3], "electron_affinity_eV": [3.41, 3.45], "ionisation_energy_hse06_eV": [8.99, 9.03], "electron_affinity_hse06_eV": [3.03, 3.07], "filled_surface_states_above_valence_top_eV": 1.13, "mean_tensile_surface_stress_averaged_over_directions_N_per_m": 4.2, "outer_atoms_move_out_from_slab_middle_A": [{"O": 0.12}, {"O": 0.1}]}, "ground_state": {"method": "r²SCAN", "program": "dft", "energy_above_hull_meV_per_atom": 38, "magnetic_order": "none"}, "run_times": {"this_property": ["The learned potential PET-OMat, first guess at the structure, which DFT may not use (6 atoms): 11 s on 4 vCPUs (Intel Xeon).", "The learned potential PET-OMat, screening and relaxations of candidate slabs, 3 runs (at most 128 atoms): from 67 s (1 face) to 4.3 min (12 faces) on 16 vCPUs, summing to 6.6 min.", "r²SCAN single point, 4 runs (cell with vacuum): from 20 s (42 atoms, 24 k-points) to 23 s (48 atoms, 18 k-points) on 16 vCPUs (AMD EPYC), summing to 86 s.", "r²SCAN single point, 11 runs: from 6 s (6 atoms, 180 k-points) to 36 s (30 atoms, 24 k-points, cell with vacuum) on 4 vCPUs (AMD EPYC), summing to 3.5 min.", "r²SCAN relaxation in a fixed cell, 5 runs (cell with vacuum): from 7 s (24 atoms, 25 k-points, 5 steps) to 26 s (42 atoms, 15 k-points, 6 steps) on 16 vCPUs (AMD EPYC), summing to 94 s.", "r²SCAN relaxation in a fixed cell (18 atoms, 25 k-points, cell with vacuum, 4 steps): 17 s on 4 vCPUs (AMD EPYC).", "r²SCAN single point with band energies, 3 runs (cell with vacuum): from 14 s (24 atoms, 36 k-points, bands at 49 k-points) to 49 s (48 atoms, 18 k-points, bands at 28 k-points) on 16 vCPUs (AMD EPYC), summing to 1.7 min.", "r²SCAN single point with band energies, 2 runs (6 atoms, bands at 1 k-point): 5 s (72 k-points) and 6 s (108 k-points) on 4 vCPUs (AMD EPYC).", "HSE06 single point with band energies (6 atoms, 72 k-points, bands at 2 k-points): 8 s on 16 vCPUs (AMD EPYC).", "HSE06 single point, 3 runs (cell with vacuum): from 63 s (18 atoms, 16 k-points) to 4.6 min (30 atoms, 8 k-points) on 16 vCPUs (AMD EPYC), summing to 9.6 min.", "Together these used 5.9 vCPU-hours.", "These runs were for 3 cuts of its faces together."]}}